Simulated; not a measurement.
{"material": "amorphous Ge₃₇Sb₃₃Se₃₀", "family": "selector and phase-change alloys", "design": {"base": "Ge", "second": "Se", "second_percent": 30, "third": "Sb", "third_percent": 33, "fourth": null, "fourth_percent": 0}, "nominal_atomic_percent": {"Ge": 37.0, "Sb": 33.0, "Se": 30.0}, "method": "One cell of this glass, which learned potentials quenched from the melt and DFT then relaxed. One cell's values scatter about the glass's. The melts were cooled under a load, which was chosen to bring six trial glasses near their measured densities. So fast a quench leaves more disorder than a real glass has, and the composition may really crystallise or unmix. VASP then calculated the cells in r²SCAN+rVV10 at one k-point, without spin. A cell counts as relaxed if no force is over 0.15 eV/Å. A learned potential proposes how the ions follow a strain or a field, and directions in which it slides are pinned. That can leave one cell's modulus a fifth too high. The moduli are Voigt's averages, an upper bound. Neighbours are counted within 0.4 Å of the sum of their covalent radii but not across four-membered rings, and their means are over the atoms. The mean bond length averages each kind of bond's median. The formation energy is from the elements' crystals and molecules, whose runs had their own cutoff and k-meshes, with no correction. The electrons' responses are plain r²SCAN's. The spectrum is of independent electrons on a finer mesh, with the empty bands raised by HSE06's shift. Tauc's line is fitted where α is 100,000 to 400,000 per cm. The index is at 1550 nm, from that spectrum alone. The index leaves out the defects' absorption, below the Tauc gap or under 0.25 eV in r²SCAN. A nearly gapless cell's index can be a fifth from the others'.", "check_against_measurements": {"summary": "Against measurements on chalcogenide films and glasses, this method's mean error, and its root-mean-square error in a change, were: density 3% low and 4% (32 cases, and 1 with no value); Young's modulus 14% low and 20% (32 cases); index 7% high and 11% (18 cases); dielectric constant κ 4% high and 24% (8 cases, and 2 with no value); Tauc gap 22% low and 29% (27 cases). Over amorphous materials of all sorts, they were 1% high and 2% for 50 bond lengths, and 1% high and 13% for 53 coordination numbers. Between like materials the Tauc gap did no better than predicting no change. There were too few cases to judge dielectric constant κ. No formation energy or thermal conductivity was compared.", "properties": {"density": {"bar": "met", "least_change_taken_as_resolved": "10%"}, "Young's modulus": {"bar": "missed, with an error in a change of 20%, against a bar of 13% and 44% for predicting no change", "least_change_taken_as_resolved": "22%"}, "refractive index": {"bar": "missed, with an error in a change of 11%, against a bar of 3.5% and 22% for predicting no change", "least_change_taken_as_resolved": "13%"}, "mean bond length": {"bar": "missed, with an error in a change of 2.7% among films, against a bar of 2% and 22% for predicting no change", "least_change_taken_as_resolved": "4%"}, "mean coordination number": {"bar": "missed, with an error in a change of 13% (15% among films), against a bar of 10% and 69% for predicting no change", "least_change_taken_as_resolved": "17%"}}, "failed": {"Tauc gap, between like materials": "an error in a change of 29%, against a bar of 9% and 24% for predicting no change"}}, "atoms_in_the_cell": {"Ge": 36, "Sb": 32, "Se": 29}, "density_g_per_cm3": 5.283, "youngs_modulus_gpa": 33.361, "mean_coordination": 3.134, "mean_bond_length_angstrom": 2.608, "formation_energy_ev_per_atom": -0.011, "bulk_modulus_gpa": 26.082, "shear_modulus_gpa": 12.963, "failures": [], "structure_from_the_learned_potential": {"cubic_cell_side_angstrom": 14.066, "positions_angstrom": {"Ge": [[6.33, 8.269, 9.939], [9.339, 9.716, 1.002], [8.468, 6.864, 3.127], [3.577, 8.198, 6.175], [7.205, 8.243, 7.616], [8.054, 11.392, 9.078], [4.754, 3.011, 7.336], [8.868, 12.037, 1.764], [2.022, 10.45, 3.034], [3.176, 7.98, 0.378], [12.899, 4.761, 13.16], [10.187, 13.428, 13.452], [1.723, 0.479, 2.897], [8.176, 2.873, 9.846], [9.797, 8.653, 11.626], [1.197, 5.218, 13.045], [7.884, 10.325, 4.894], [2.14, 2.701, 4.022], [2.55, 3.757, 0.5], [9.343, 5.95, 5.247], [10.239, 1.832, 8.714], [5.815, 7.371, 5.748], [1.422, 11.511, 11.437], [11.059, 4.643, 2.137], [0.877, 5.714, 6.291], [2.163, 1.275, 0.554], [4.607, 2.506, 3.884], [0.334, 0.919, 13.043], [12.492, 2.428, 13.713], [13.689, 12.305, 7.866], [2.371, 8.172, 4.047], [10.53, 1.59, 12.501], [7.061, 6.142, 10.921], [0.736, 3.149, 6.069], [5.664, 2.842, 9.671], [7.355, 12.42, 3.694]], "Sb": [[11.549, 2.254, 5.428], [1.283, 1.686, 10.601], [3.348, 12.604, 4.065], [4.586, 13.057, 9.44], [10.486, 10.177, 5.7], [4.459, 0.119, 13.957], [8.666, 6.542, 13.024], [8.111, 3.8, 6.203], [7.769, 0.163, 5.593], [7.034, 8.638, 0.053], [11.478, 9.505, 13.476], [10.678, 11.354, 8.393], [11.68, 11.882, 11.906], [3.699, 8.934, 9.967], [3.306, 10.487, 7.467], [4.0, 6.582, 2.525], [13.531, 13.371, 3.926], [5.958, 2.036, 1.579], [6.339, 8.446, 3.332], [14.016, 12.381, 13.512], [7.525, 10.111, 11.459], [8.443, 4.661, 1.637], [13.52, 4.409, 9.472], [4.162, 11.222, 11.669], [8.929, 2.265, 3.956], [11.468, 8.782, 9.532], [4.998, 0.768, 5.887], [0.479, 9.156, 10.399], [9.825, 7.806, 7.157], [4.127, 1.193, 11.192], [5.509, 4.684, 5.376], [5.105, 4.519, 0.385]], "Se": [[13.735, 10.906, 3.129], [8.48, 2.761, 12.239], [11.725, 1.183, 10.467], [0.963, 13.382, 6.056], [8.506, 5.215, 9.251], [5.355, 12.211, 2.377], [5.183, 4.665, 11.117], [2.415, 2.813, 7.839], [11.086, 3.748, 7.56], [11.527, 5.214, 4.464], [4.516, 7.538, 12.602], [6.663, 10.586, 7.06], [12.168, 6.242, 0.786], [10.82, 13.418, 1.699], [2.868, 6.382, 7.482], [1.309, 13.144, 9.613], [13.349, 6.488, 7.945], [10.913, 0.219, 7.077], [0.987, 7.521, 13.632], [1.504, 4.497, 2.527], [0.255, 7.305, 4.571], [7.237, 13.589, 9.494], [0.683, 9.954, 7.856], [10.264, 8.422, 2.819], [1.784, 4.833, 10.786], [12.216, 2.542, 2.009], [2.863, 10.325, 0.771], [7.901, 12.846, 13.77], [11.816, 5.432, 11.155]]}}, "structure_relaxed_by_dft": {"cubic_cell_side_angstrom": 14.038, "positions_angstrom": {"Ge": [[6.474, 8.323, 9.888], [9.454, 9.697, 0.949], [8.385, 6.802, 3.073], [3.582, 8.264, 6.169], [7.264, 8.24, 7.519], [7.921, 11.574, 9.078], [4.693, 2.873, 7.3], [8.815, 11.985, 1.685], [1.938, 10.401, 3.073], [3.164, 7.985, 0.391], [12.764, 4.762, 13.134], [10.098, 13.395, 13.367], [1.729, 0.431, 2.984], [8.161, 2.968, 9.771], [9.944, 8.417, 11.495], [1.106, 5.194, 13.134], [7.901, 10.248, 4.843], [2.226, 2.675, 4.029], [2.528, 3.723, 0.522], [9.231, 5.915, 5.2], [10.216, 1.873, 8.685], [5.813, 7.397, 5.676], [1.49, 11.521, 11.484], [10.81, 4.536, 2.103], [0.982, 5.668, 6.3], [2.027, 1.285, 0.667], [4.697, 2.509, 3.744], [0.267, 0.97, 13.055], [12.367, 2.432, 13.689], [13.679, 12.324, 8.021], [2.385, 8.131, 4.046], [10.392, 1.604, 12.491], [7.068, 6.145, 10.832], [0.786, 3.143, 6.017], [5.656, 2.89, 9.608], [7.363, 12.34, 3.652]], "Sb": [[11.504, 2.23, 5.374], [1.437, 1.757, 10.722], [3.271, 12.462, 4.269], [4.681, 13.281, 9.676], [10.506, 10.215, 5.682], [4.233, 13.988, 0.104], [8.684, 6.331, 13.006], [8.014, 3.751, 6.186], [7.842, 14.034, 5.651], [7.174, 8.662, 13.954], [11.557, 9.482, 13.328], [10.56, 11.306, 8.352], [11.698, 11.895, 11.831], [3.823, 8.931, 9.989], [3.417, 10.564, 7.472], [3.975, 6.533, 2.526], [13.445, 13.345, 3.953], [5.983, 1.918, 1.363], [6.284, 8.369, 3.206], [13.965, 12.43, 13.498], [7.812, 10.058, 11.383], [8.148, 4.644, 1.568], [13.479, 4.38, 9.429], [4.238, 11.227, 11.693], [8.85, 2.111, 4.013], [11.612, 8.845, 9.474], [5.066, 0.729, 5.725], [0.524, 9.177, 10.42], [9.884, 7.773, 7.067], [4.277, 1.422, 11.568], [5.406, 4.654, 5.376], [5.048, 4.199, 13.917]], "Se": [[13.611, 10.849, 3.19], [8.307, 2.71, 12.188], [11.656, 1.248, 10.491], [0.904, 13.336, 6.086], [8.713, 5.281, 9.29], [5.291, 12.055, 2.518], [4.999, 5.047, 10.308], [2.391, 2.666, 7.843], [11.101, 3.771, 7.49], [11.403, 5.132, 4.387], [4.447, 7.468, 12.559], [6.634, 10.555, 6.959], [11.821, 6.219, 0.724], [10.666, 13.505, 1.679], [2.947, 6.408, 7.503], [1.419, 13.186, 9.699], [13.389, 6.454, 7.909], [10.938, 0.224, 7.116], [0.923, 7.473, 13.824], [1.567, 4.535, 2.582], [0.279, 7.221, 4.591], [7.319, 13.741, 9.918], [0.781, 10.021, 7.89], [10.229, 8.376, 2.823], [1.734, 4.828, 10.872], [12.262, 2.618, 2.017], [2.828, 10.335, 0.815], [7.797, 12.774, 13.647], [11.781, 5.445, 11.085]]}}, "run_times": ["melt and quench on a learned NEP in LAMMPS, and an anneal on PET-MAD-S 1.6, 6 runs (97 to 103 atoms): 956 to 1,255 s each on 4 vCPUs (AMD EPYC).", "r²SCAN+rVV10 relaxation in VASP, 6 runs (97 to 103 atoms): 466 to 1,621 s each on 16 vCPUs (AMD EPYC, Intel Xeon).", "a step, with no result, 4 runs: 59 to 5,056 s each on 16 vCPUs (AMD EPYC, Intel Xeon).", "r²SCAN+rVV10 elastic constants in VASP, 6 runs (97 to 103 atoms): 601 to 1,697 s each on 16 vCPUs (AMD EPYC, Intel Xeon).", "HSE06 levels in VASP, 4 runs (97 to 103 atoms): 131 to 219 s each on 16 vCPUs (AMD EPYC, Intel Xeon).", "r²SCAN optical spectrum in VASP, 4 runs (97 to 103 atoms): 384 to 558 s each on 16 vCPUs (AMD EPYC)."]}